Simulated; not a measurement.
{"subject": "Diffusion of one Os adatom on Nb(100)", "series": ["Adatoms on Nb(100), in which the adatom changes", "Os adatoms on metals' bcc (100) faces, in which the substrate's metal changes"], "substrate": "The cell has Nb₉₆ and one adatom, in 13.17 × 13.17 Å at 90°, and is 23.7 Å high. It was cut from the bcc crystal (a = 3.294 Å in r²SCAN+rVV10), and its lowest 32 atoms are held. The clean slab was relaxed in each semilocal method, also from one random shake, which found nothing lower by over 0.02 eV. No other reconstruction was tried, whatever the real face does.", "method": {"r²SCAN+rVV10": "Plane-wave PAW in the DFT code, with a cutoff of 570 eV (the middle of a smooth one), 3 × 3 k-points centred on Γ, Gaussian smearing of 0.15 eV extrapolated to zero, and a dipole correction. Spin is collinear, with a free moment. Each site and saddle is converged to 0.03 eV/Å on DFT's own forces, and each saddle's DFT curvature along its path is negative or nearly zero, unless a doubt says otherwise. Forces had an SCF tolerance of 1e-6 eV an atom, which is looser than the default. Each energy had the default, and the program's search for lower electronic states.", "PBEsol": "Converged in the same way at its own lattice constant (-0.7%), with a cutoff of 420 eV. r²SCAN+rVV10's points didn't give its barriers, so it had a search of its own, from those paths.", "RPBE": "Converged in the same way at its own lattice constant (+1.1%), with a cutoff of 420 eV. Its points began at r²SCAN+rVV10's, and it had no search of its own for other sites or paths.", "search": "The learned potential PET-MAD-S v1.6.0 and then PET-OMAD-S v1.0.0, corrected to this case's 40 r²SCAN+rVV10 points, proposed the structures. From 5 unlike places it found 2 sites and traced 2 paths between sites, and 2 exchanges with one surface atom, of which DFT followed the lowest if it came within about 0.6 eV of the hops. Every energy here is DFT's, but which sites a saddle joins, and the stability of each point in other directions, rest on that corrected potential.", "left_out": "The energies have no zero-point or thermal part, and no spin–orbit coupling. The cell is neutral, and the surface has no defects but those named."}, "known_errors": ["Against 87 measured barriers on flat faces, mostly of metals, r²SCAN+rVV10's median error is 26% (0.08 eV), more often too high than too low, which misses our mark of 20%. Between cases that share an adatom or a substrate and differ by over 0.1 eV, it has the right order in 169 of 186 pairs, with a mean error of 47% of the mean difference. The measurements have errors too, and those of different laboratories sometimes differ severalfold. On the 67 that all three have, the median errors are 25% in r²SCAN+rVV10, 26% in PBEsol and 19% in RPBE.", "Against 26 measured adsorption energies of metal atoms, nearly all on metals, r²SCAN+rVV10's median error is 26% (0.53 eV; always guessing the measured median gives 15%), and it binds too strongly in 21. That misses our mark of 10%.", "A harder search from other starts, begun on another potential, was made for 24 random cases of this sort. It changed none of 31 barriers by over 0.03 eV, and 2 more had a value in only one of the searches. Rearranged structures are only met by chance, and it met one over 0.1 eV below the usual search's lowest in 1 of those cases. In one its lowest site was 1.6 eV (20%) higher.", "In 15 random cases on flat metals, two more layers with a finer k-mesh and more vacuum changed barriers by a mean of 0.01 eV (2% of their mean size) and at most 0.03 eV, and adsorption energies by a mean of 0.04 eV (1% or less of their mean size) and at most 0.14 eV. In 1 case the larger cell gave no barrier. In one more the two cells' lowest sites were unlike structures, 2.8 eV apart.", "In 11 random cases on flat metals, a wider cell changed barriers by a mean of 0.01 eV (3% of their mean size) and at most 0.07 eV, and adsorption energies by a mean of 0.04 eV (1% of their mean size) and at most 0.11 eV. In one more the two cells' lowest sites were unlike structures, 1.1 eV apart."], "meanings": "An adsorption energy is from the clean slab and the free atom, and is negative where the atom binds. A barrier for hopping is the highest saddle on the lowest route that was found from the adatom's lowest site to a copy of it, less that site's energy. A structure counts as rearranged, and not as a site, if an atom of the slab has left its place, or if the adatom lies over 2 Å below where it would touch the slab from above (by covalent radii). In an exchange the adatom takes a surface atom's place, and that atom becomes the adatom. Its barrier also counts from the lowest site.", "doubts": ["Some of these results are doubtful; see the notes after them."], "energies_eV": {"barrier for hopping, in the easiest direction": {"r²SCAN+rVV10": 1.53, "PBEsol": 1.541, "RPBE": 1.588}, "barrier for exchange with a surface atom": {"r²SCAN+rVV10": 1.689, "PBEsol": 1.642, "RPBE": 1.723}, "adsorption energy": {"r²SCAN+rVV10": -8.859, "PBEsol": -9.718, "RPBE": -8.11}}, "agreement_between_methods": ["The barrier for hopping spans 0.058 eV among these 3 methods, or 4% of their mean size.", "The adsorption energy spans 1.608 eV among these 3 methods, or 18% of their mean size.", "Of the easiest hop and exchange, the easiest hop is lower in r²SCAN+rVV10, PBEsol and RPBE.", "They agree on the sign of each energy that more than one of them gives."], "rates_per_second": {"about": "At 25, 100, 250 and 400 °C, for crossing one copy of that saddle from the site that its barrier counts from, by transition-state theory with no tunnelling or recrossing. Every method takes r²SCAN+rVV10's prefactors, which treat the adatom alone, on a held slab, as a quantum harmonic oscillator. The prefactors haven't been checked against measurements, and an error of 0.1 eV in a barrier changes a rate 49-fold at 25 °C and 5.6-fold at 400 °C.", "hopping, in the easiest direction": {"prefactor": "2.8e12, 2.7e12, 2.7e12, 2.7e12 (from vibrations of 3.0, 3.0 and 4.6 THz at the site, and 3.8 and 4.0 THz across the saddle)", "r²SCAN+rVV10": "3.8e-14, 6.0e-9, 5.0e-3, 9.6e0", "PBEsol": "2.5e-14, 4.2e-9, 3.9e-3, 7.9e0", "RPBE": "4.0e-15, 9.8e-10, 1.4e-3, 3.5e0", "fastest_over_slowest": "9.6, 6.1, 3.6, 2.7"}, "exchange with a surface atom": {"prefactor": "2.8e12, 2.7e12, 2.7e12, 2.7e12 (assumed to be that for hopping in the easiest direction, so these rates may be tenfold off or more)", "r²SCAN+rVV10": "7.8e-17, 4.2e-11, 1.5e-4, 6.2e-1", "PBEsol": "4.8e-16, 1.8e-10, 4.2e-4, 1.4e0", "RPBE": "2.1e-17, 1.5e-11, 6.9e-5, 3.4e-1", "fastest_over_slowest": "23, 12, 6, 4"}}, "routes_in_r²SCAN+rVV10": {"barrier for hopping, in the easiest direction": "Routes of this height span the whole plane. On the corrected potential one of them has 2 moves, of 1.9 and 1.7 Å, and advances by (3.3, 0.0) Å.", "barrier for exchange with a surface atom": "On the corrected potential the Nb atom that is pushed out ends 4.3 Å from where the adatom was."}, "sites_and_saddles_in_r²SCAN+rVV10": {"lowest site": {"place": "a fourfold hollow", "nearest_neighbours_A": "4 Nb at 2.55, 1 Nb at 3.00", "height_over_the_clean_slab's_outermost_atom_A": 1.45, "most_displaced_atom_of_the_slab": "Nb, by 0.20 Å", "adatom's_Bader_charge_e": -1.3, "adatom's_Hirshfeld_moment_muB": 0.0, "change_in_the_work_function_eV": 0.04, "atoms_around_the_adatom_A": "Os 0.00 0.00 0.00; Nb 1.54 -1.54 -1.31; Nb 1.54 1.54 -1.31; Nb -1.54 1.54 -1.31; Nb -1.54 -1.54 -1.31; Nb 0.00 0.00 -3.00"}, "saddle of the hop": {"energy_over_the_lowest_site_eV": 1.53, "place": "0.8 Å from a bridge", "nearest_neighbours_A": "2 Nb at 2.40, 1 Nb at 2.50", "height_over_the_clean_slab's_outermost_atom_A": 0.88, "most_displaced_atom_of_the_slab": "Nb, by 0.66 Å", "adatom's_Bader_charge_e": -1.45, "adatom's_Hirshfeld_moment_muB": 0.07, "cell's_moment_muB": 1.46, "change_in_the_work_function_eV": 0.28, "adatom's_rough_share_of_the_motion_along_the_path": 0.8, "atoms_around_the_adatom_A": "Os 0.00 0.00 0.00; Nb 2.23 -0.69 -0.57; Nb -2.23 -0.69 -0.57; Nb 0.00 0.82 -2.36; Nb -1.59 2.34 -0.79; Nb 1.59 2.34 -0.79; Nb 0.00 -2.27 -2.09; Nb 3.32 0.90 -2.41; Nb -3.32 0.90 -2.41"}, "saddle of the exchange": {"energy_over_the_lowest_site_eV": 1.689, "nearest_neighbours_A": "1 Nb at 2.42, 2 Nb at 2.57, 1 Nb at 2.59", "height_over_the_clean_slab's_outermost_atom_A": 0.47, "most_displaced_atom_of_the_slab": "Nb, by 1.43 Å, with its neighbours 1 Os at 2.59, 1 Nb at 2.60, 2 Nb at 2.74 Å", "adatom's_Bader_charge_e": -1.5, "adatom's_Hirshfeld_moment_muB": 0.0, "change_in_the_work_function_eV": 0.22, "adatom's_rough_share_of_the_motion_along_the_path": 0.59, "atoms_around_the_adatom_A": "Os 0.00 0.00 0.00; Nb 0.75 0.75 -2.18; Nb 2.37 -0.91 -0.34; Nb -0.91 2.37 -0.34; Nb -1.83 -1.83 0.21; Nb -2.47 0.56 -1.77; Nb 0.56 -2.48 -1.77; Nb 2.22 2.22 -0.46; Nb -0.96 -0.96 -3.63"}, "end of the exchange": {"nearest_neighbours_A": "1 Nb at 2.46, 1 Nb at 2.59, 2 Nb at 2.66, 1 Nb at 2.79", "height_over_the_clean_slab's_outermost_atom_A": -0.13, "most_displaced_atom_of_the_slab": "Nb, by 2.51 Å, with its neighbours 1 Os at 2.46, 2 Nb at 2.61, 1 Nb at 2.77, 1 Nb at 3.07 Å", "place": "in the place of the atom that it pushed out", "adatom's_Bader_charge_e": -1.51, "adatom's_Hirshfeld_moment_muB": 0.0, "change_in_the_work_function_eV": -0.06, "atoms_around_the_adatom_A": "Os 0.00 0.00 0.00; Nb -1.31 1.31 1.63; Nb -1.52 1.52 -1.43; Nb -1.51 -1.75 -1.32; Nb 1.75 1.51 -1.32; Nb 1.75 -1.75 -1.29; Nb 0.12 -0.12 -3.04; Nb -3.07 -0.08 0.29; Nb 0.08 3.07 0.28; Nb 0.11 -3.35 0.15; Nb 3.36 -0.11 0.15"}, "other site 1": {"energy_over_the_lowest_site_eV": 1.455, "nearest_neighbours_A": "2 Nb at 2.37, 1 Nb at 2.59, 1 Nb at 2.64", "height_over_the_clean_slab's_outermost_atom_A": 0.82, "most_displaced_atom_of_the_slab": "Nb, by 0.73 Å", "adatom's_Bader_charge_e": -1.4, "adatom's_Hirshfeld_moment_muB": 0.14, "cell's_moment_muB": 1.85, "change_in_the_work_function_eV": 0.28, "atoms_around_the_adatom_A": "Os 0.00 0.00 0.00; Nb -2.31 -0.06 -0.52; Nb 2.31 -0.06 -0.52; Nb 0.00 1.47 -2.13; Nb 0.00 -1.61 -2.09; Nb 1.65 3.04 -0.76; Nb -1.65 3.04 -0.76; Nb -1.66 -3.22 -0.77; Nb 1.66 -3.22 -0.77"}}, "in_the_other_searches": {"PBEsol": {"lowest site": {"place": "a fourfold hollow", "nearest_neighbours_A": "4 Nb at 2.54, 1 Nb at 2.98", "size_of_the_adatom's_moment_muB": 0.0}, "saddle of the easiest hop": {"place": "0.7 Å from a bridge", "nearest_neighbours_A": "2 Nb at 2.39, 1 Nb at 2.50", "size_of_the_adatom's_moment_muB": 0.0}}}, "clean_surface": {"work_function_eV": {"r²SCAN+rVV10": 3.64, "PBEsol": 3.66, "RPBE": 3.39}, "top_layer's_d_band_centre_from_the_Fermi_level_eV": {"r²SCAN+rVV10": {"Nb": 0.66}}}, "free_atom": {"moment_muB": {"r²SCAN+rVV10": 4.0, "PBEsol": 4.0, "RPBE": 4.0}}, "notes_on_the_results": {"doubts": ["For the saddle of the hop and other site 1, the program warned in r²SCAN+rVV10 that it couldn't confirm the electronic state as the lowest."]}, "run_times": ["r²SCAN+rVV10 relaxation of a bulk metal in the DFT code (1 atoms): 10 s on 8 vCPUs (AMD EPYC).", "r²SCAN+rVV10 relaxation of a clean slab (96 atoms): 1,505 s on 16 vCPUs (AMD EPYC).", "search for sites and paths on the learned potential PET-MAD-S v1.6.0 (97 atoms): 247 s on 8 vCPUs (AMD EPYC).", "r²SCAN+rVV10 single points that steer the search in the DFT code, 5 runs (97 atoms): 24 to 44 s each on one H100.", "search for sites and paths on the learned potential PET-OMAD-S v1.0.0, corrected to the DFT points so far, 14 runs (97 atoms): 124 to 305 s each on 8 vCPUs (AMD EPYC, Intel Xeon).", "r²SCAN+rVV10 points that settle a minimum, and its search for lower states, in the DFT code, 3 runs (97 atoms): 114 to 205 s each on one H100.", "r²SCAN+rVV10 points that settle a saddle, and its search for lower states, in the DFT code, 5 runs (97 atoms): 54 to 306 s each on one H100.", "r²SCAN+rVV10 single point of a clean slab, with the search for lower states, in the DFT code (96 atoms): 84 s on one H100.", "r²SCAN+rVV10 states of a free atom in the DFT code (1 atoms): 363 s on 8 vCPUs (AMD EPYC).", "r²SCAN+rVV10 single points for the adatom's vibrations in the DFT code, 3 runs (97 atoms): 32 to 84 s each on one H100.", "PBEsol relaxation of a bulk metal in the DFT code (1 atoms): 8 s on 8 vCPUs (AMD EPYC).", "PBEsol relaxation of a clean slab, 2 runs (96 atoms): 76 to 498 s each on 16 vCPUs (Intel Xeon).", "PBEsol single point of a clean slab, with the search for lower states, in the DFT code (96 atoms): 527 s on 16 vCPUs (Intel Xeon).", "PBEsol states of a free atom in the DFT code (1 atoms): 23 s on 8 vCPUs (AMD EPYC).", "PBEsol points that settle a minimum, and its search for lower states, in the DFT code, 3 runs (97 atoms): 33 to 46 s each on one H100.", "PBEsol points that settle a saddle, and its search for lower states, in the DFT code, 5 runs (97 atoms): 41 to 69 s each on one H100.", "RPBE relaxation of a bulk metal in the DFT code (1 atoms): 8 s on 8 vCPUs (AMD EPYC).", "RPBE relaxation of a clean slab, 2 runs (96 atoms): 34 to 669 s each on 16 vCPUs (AMD EPYC).", "RPBE single point of a clean slab, with the search for lower states, in the DFT code (96 atoms): 440 s on 16 vCPUs (AMD EPYC).", "RPBE states of a free atom in the DFT code (1 atoms): 55 s on 8 vCPUs (AMD EPYC).", "RPBE points that settle a minimum, and its search for lower states, in the DFT code (97 atoms): 43 s on one H100.", "RPBE points that settle a saddle, and its search for lower states, in the DFT code, 3 runs (97 atoms): 62 to 76 s each on one H100.", "PBEsol single points that steer the search in the DFT code (97 atoms): 15 s on one H100."]}